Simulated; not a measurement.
{"formula": "LaScNi2Si4", "space_group": "Amm2", "property": "optical response and colour of a metal", "method": {"name": "r²SCAN", "program": "dft", "known_error": "In our tests on 21 metals, its reflectance near 633 nm missed the measured one by 4 percentage points in the median, but by 19 to 28 in copper, TiN and AuAl₂, and in an earlier test by 38 in VN."}, "notes": ["The spectrum is that of independent particles, without local fields or spin–orbit coupling. The free electrons' damping isn't calculated, but taken as 0.1 eV. The transitions between bands are smeared by 0.1 eV, and their lifetimes, which would smooth peaks and dips, are left out.", "A reflectance is a flat surface's at normal incidence, and the colour is that of its mirror reflection in daylight. They and ε are means over polarisations. The film is free-standing and has that mean ε, and the sunlight is AM1.5G. The sphere is far smaller than the wavelength, and a value for a range is a mean over photon energy.", "r²SCAN misplaces the f levels of La, so the transitions from or to them are unreliable.", "The lowest plasmon is taken as the first energy at which ε₁ rises through zero with an ε₂ under 2, or under 5 if that zero is sharp. The strongest peak of energy loss can lie far higher. Over 8 eV ε₁ often grazes zero, so the plasmon can be many eV wide, and another zero could have counted. Its energy hasn't been tested against measurement."], "structure": {"cell": {"a": 3.971, "b": 4.025, "c": 16.41}, "sites": [["La", "2a", 0, 0, 0], ["Sc", "2b", 0.5, 0, 0.2137], ["Ni", "2a", 0, 0, 0.783], ["Ni", "2b", 0.5, 0, 0.4253], ["Si", "2a", 0, 0, 0.3509], ["Si", "2a", 0, 0, 0.6501], ["Si", "2b", 0.5, 0, 0.5709], ["Si", "2b", 0.5, 0, 0.8512]], "relaxed_in": "r²SCAN", "starting_structure": "a calculated one from the Open Quantum Materials Database"}, "values": {"unscreened_plasma_energy_of_free_electrons_eV": 4.35, "least_unscreened_plasma_energy_over_polarisations_eV": 3.43, "polarisation_of_plasmon_and_onset": "along a", "lowest_plasmon_eV": 15.99, "interband_onset_eV": null, "reflectance_percent": {"450 nm": 47, "550 nm": 50, "633 nm": 51, "650 nm": 51}, "permittivity_at_633_nm": {"ε1": 3.4, "ε2": 19}, "interband_ε2": {"0.5 eV": 46, "0.75 eV": 25, "1 eV": 19, "1.25 eV": 20, "1.5 eV": 18, "2 eV": 19, "3 eV": 14, "5 eV": 11}, "colour_CIELAB": {"L*": 76, "a*": 0, "b*": 3, "C*": 3}, "sunlight_absorbed_by_an_opaque_piece_percent": 46, "daylight_through_a_10_nm_film_percent": 25, "width_of_hyperbolic_range_eV": 0.0, "absorption_of_a_small_sphere_in_water_um2_per_um3": {"400 to 700 nm": 15, "700 to 1350 nm": 6.8}, "mean_interband_ε2_from_800_to_2500_nm": 23}, "ground_state": {"method": "r²SCAN", "program": "dft", "energy_above_hull_meV_per_atom": 34, "magnetic_order": "none"}, "notes_on_the_results": {"notes": ["The free electrons' plasma energy is 4.35 eV (4.8 along a, 4.6 along b and 3.4 along c). The plasmon is given for light polarised along a, where the crystal conducts best. That polarisation's ε₁ first rises through zero at 1.67 eV, but with an ε₂ of 18 that is too damped to count as a plasmon. The lowest zero that is sharp, or has little loss, is the plasmon at 15.99 eV.", "For light polarised along a, the ε₂ of the transitions between bands is already over 1 at 0.3 eV, the lowest energy that is looked at, so no onset is given. A clear window, in which it stays under 1 just above the plasmon, is looked for only where the plasmon lies under 5 eV.", "At 633 nm, by axis, ε is −0.15 + 19i along a, 5.8 + 20i along b and 4.5 + 20i along c. Depending on the polarisation, it reflects 53% along a, 50% along b and 50% along c, a contrast of 3 points.", "The absorption of a small sphere of it in water has no strong, clear peak between 0.5 and 5 eV, but rises to 46 μm² per μm³ by 5 eV. The sphere's plasmon needs ε₁ near −3.5 and a small ε₂.", "From 4.60 eV to 5.34 eV, ε₁ is negative for one polarisation and positive for another, and that is the widest of several such stretches. But to count as hyperbolic it has to be larger in size than ε₂ in both, and no such range is 0.05 eV wide. Within that stretch it comes nearest at 4.96 eV, where ε is −0.82 + 10i along a, 0.95 + 11i along b and −0.18 + 11i along c."]}, "run_times": {"this_property": ["r²SCAN single point with independent-particle optics (8 atoms, 448 k-points, 224-point k-mesh for the optics, 105 bands, k·p interpolation between the k-points): 95 s on 4 vCPUs (AMD EPYC)."]}}